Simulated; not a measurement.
{"formula": "SrMoO4", "space_group": "P2_1/c", "property": "point defect", "of": {"defect": "Sr vacancy"}, "method": {"name": "r²SCAN supercell at one k-point, searched from several starting structures in PBEsol, corrected for its size, and set against HSE06's band edges", "program": "VASP 6.6.1, with our DFT code for the band edges and the permittivity, and pydefect 0.10.1 for the correction"}, "notes": ["Charges from +4 to −2 were calculated, in a supercell of 72 atoms whose images lie 10.3 Å apart. There, at one mean-value k-point, away from Γ, VASP relaxed 55 defect structures with PBEsol, and then, with r²SCAN, the best at each charge that the defect held. A relaxation stops, often at its first step in the second functional, once it is predicted to gain under 4 meV more in the first or 8 meV in the second, and that gain is counted. One that runs out of steps may have up to 50 meV left. The size correction (after Kumagai and Oba) uses a static permittivity of 7.6 to 11.5 by axis.", "Only the nearest neighbours are listed, so longer bonds may be left out.", "The remaining notes are on the crystal's structure and ground state.", "In a wide-gap oxide of Ti, V, Nb, Ta, Mo or W, the gap in r²SCAN is typically 0 to 15% below the measured edge of absorption, by our tests."], "caution": "Some of these results are doubtful; see the notes after them.", "values": {"stable_charges": null, "transition_levels": null, "formation_energy_with_fermi_level_at_valence_band_top_eV": null, "formation_energy_with_fermi_level_in_mid_gap_eV": null}, "structure": {"cell": {"a": 7.088, "b": 7.521, "c": 8.726, "beta": 126.66}, "sites": [["Sr", "4e", 0.1727, 0.1522, 0.2731], ["Mo", "4e", 0.3152, 0.6653, 0.1965], ["O", "4e", 0.1239, 0.6498, 0.6116], ["O", "4e", 0.1845, 0.0025, 0.7486], ["O", "4e", 0.3373, 0.6043, 0.0128], ["O", "4e", 0.392, 0.2188, 0.113]], "relaxed_in": "r²SCAN", "starting_structure": "a guess, made by putting other elements into another crystal's structure, and relaxing or resizing it with learned potentials"}, "ground_state": {"method": "r²SCAN", "program": "our DFT code", "energy_above_hull_meV_per_atom": 53, "magnetic_order": "none"}, "notes_on_the_results": {"notes": ["The band edges are HSE06's, by our DFT code, 5.7 eV apart. Aligned by the mean electrostatic potential, HSE06's valence-band top lies 0.71 eV below r²SCAN's, and its conduction-band bottom 0.40 eV above r²SCAN's, whose gap is 4.64 eV with the supercell's settings. Unless it is said below, a deep level stays put while those edges move, so its depth changes by that edge's shift.", "The defect's levels aren't settled, since at a charge of +2 the whole cell rearranged. Started from the same rearrangement, the perfect supercell gains nothing that matters in PBEsol, so the rearrangement is the defect's own, and reaches too far for this cell.", "The study goes on without counting those runs of the defect, so none of the numbers below is settled. As the Fermi level rises through the gap, the defect's charge goes from +2 to +1, then 0, then −2. (+2/+1) lies 0.34 eV above the valence-band top and 5.40 eV below the conduction-band bottom. (+1/0) lies 1.61 eV above the valence-band top and 4.13 eV below the conduction-band bottom. (0/−2) lies 2.03 eV above the valence-band top and 3.72 eV below the conduction-band bottom. It takes more than one electron at once (negative U), and there the charge −1 lies 0.29 eV higher with its hole self-trapped (and its self-interaction taken out).", "At a charge of −2, its 8 nearest O (at first 2.56 to 2.82 Å away) move by 0.1 to 0.4 Å outwards. At a charge of 0, one O atom nearby moves 2.2 Å, and then has 1 O at 1.49 Å, while 2 other O atoms move 1.3 to 1.7 Å. At a charge of +1, with one unpaired electron and 83% of the atoms' spin on two O, one O atom nearby moves 2.2 Å, and then has 1 O at 1.37 Å, while 3 other O atoms move 1.1 to 1.6 Å. At a charge of +2, one O atom nearby moves 1.1 Å, and then has 2 O at 1.44 to 1.50 Å, while 10 other O atoms move 0.6 to 1.0 Å.", "Formation energy, not settled: 2.01 eV with the Fermi level in mid-gap (1.75 eV at the valence-band top and −3.74 eV at the conduction-band bottom), under the conditions of growth that favour the defect most, with a chemical potential, counted from the element at 0 K, of −6.94 eV for Sr, in equilibrium with O₂ gas at 1000 K and 1 bar and solid MoO₃ from the Materials Project. Under the conditions that favour it least, it costs 3.86 eV more. Where the energy is below zero, the defect would form until it had moved the Fermi level.", "At a charge of −1 the defect can capture an electron from the conduction-band bottom, which frees 4.01 eV. Its luminescence isn't settled, since its levels aren't, so these numbers are only for information. The atoms then move, by 8.5 amu^½ Å in mass-weighted distance, and give 2.07 eV to phonons, so the emission peaks at 1.94 eV. Of that relaxation, 0.30 eV is the correction for the cell's size, mostly for the ions' polarisation beyond it. The motion and its forces are only those within the cell. By the forces that set off that motion, the phonons' mean energy is 47 meV, and so the Huang–Rhys factor is 44. That makes the band 0.74 eV wide at half its height in the cold, and 0.87 eV at 300 K. The two states' parabolas cross 0.45 eV up, which is the classical barrier to capture without light. Any error in HSE06's gap passes into these energies. This capture is at the level (−1/−2), 1.74 eV above the valence-band top and 4.01 eV below the conduction-band bottom. That isn't among the levels above, since the state at a charge of −1 misses being stable by 0.29 eV where it comes nearest. In that state the hole traps itself. It is shared by two O, which close from 2.80 to 2.28 Å and hold 56% and 35% of its orbital.", "At a charge of +4, +2 and 0 at least one starting structure didn't settle, or rearranged the whole cell, and is left out. At a charge of 0 or above, the vacancy's holes can bond the anions around it in many ways. So further starting structures brought those anions together, or moved one towards the empty site. The most promising new structures, if any, were also relaxed in r²SCAN, and count where it finds them clearly lower. A still lower one isn't ruled out.", "These further numbers aren't settled. Another state at a charge of +2 isn't counted, since the whole cell rearranged. If it is counted, then by r²SCAN's own states, at +3, +2, +1, 0, −1 and −2, without the trapped one, (+2/0) lies 1.94 eV above the valence-band top.", "The remaining notes are on the crystal's structure and ground state.", "The crystal lies 53 meV per atom above another structure of this formula, one from the Materials Project in space group I4_1/a."], "on_the_method": {"known_error": "This sort of defect wasn't checked systematically, but donors' levels deeper than 0.1 eV were 0.4 eV from measured ones on average, and anion vacancies' 0.6 eV; formation energies were 0.5 eV off for Schottky and Frenkel pairs, nearly all in halides, and a like calculation of neutral oxygen vacancies was 0.8 eV off."}}, "run_times": {"this_property": ["Our DFT code, r²SCAN single point (24 atoms, 30 k-points): 12 s on 4 vCPUs (AMD EPYC).", "Our DFT code, HSE06 single point with band energies (24 atoms, 20 k-points, bands at 5 k-points): 2.6 min on 16 vCPUs (AMD EPYC).", "Our DFT code, r²SCAN single point with band energies (24 atoms, 48 k-points, bands at 4 k-points): 15 s on 4 vCPUs (AMD EPYC).", "Our DFT code, r²SCAN DFPT Γ-point phonons, permittivity and Born charges with their ground state (24 atoms, 30 k-points, further k-points of its own for the field's response): 71 s on 16 vCPUs (AMD EPYC).", "pydefect, finite-size charge corrections, 53 runs: 2 to 4 s each on 4 vCPUs, summing to 2.2 min.", "Its runs, timed or not, include those on the perfect crystal, and any on an element, but not those behind its hull of competing phases."]}}